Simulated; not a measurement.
{"formula": "Sc2Pd3Ga2", "space_group": "C2/m", "property": "Bader charges", "method": {"name": "r²SCAN, with Bader's analysis of the density", "program": "our DFT code", "known_error": "In our tests on over 100 crystals, our DFT code's and VASP's mean charges of an element differed by 0.01 e in the median, and by about 0.3 e at most, in perchlorates, where our DFT code's match a calculation with all the electrons."}, "notes": ["Sites are numbered by element in the order of the structure's list, and are given only where an element's atoms differ by 0.05 e or more.", "A Bader charge is not an oxidation state: in a salt it's usually smaller, and in an alloy it also counts how the atoms share the space.", "Our own script averages the atoms' charges, and gives any maximum of the density on a bond between two like atoms of a non-metal or metalloid to those atoms.", "Electrons between the atoms, as in an electride, count as an atom's unless the density has a maximum there."], "structure": {"cell": {"a": 9.056, "b": 4.296, "c": 6.369, "beta": 104.82}, "sites": [["Sc", "4i", 0.3669, 0, 0.201], ["Pd", "2a", 0, 0, 0], ["Pd", "4i", 0.3245, 0, 0.7594], ["Ga", "4i", 0.1093, 0, 0.4142]], "relaxed_in": "r²SCAN", "starting_structure": "a calculated one from the Alexandria database"}, "values": {"mean_charges_e": {"Sc": 1.64, "Pd": -1.08, "Ga": -0.02}, "charges_of_unlike_sites_e": {"Pd1": -0.86, "Pd2": -1.18}, "mean_basin_volumes_Å3": {"Sc": 11.2, "Pd": 21.4, "Ga": 16.6}}, "ground_state": {"method": "r²SCAN", "program": "our DFT code", "energy_above_hull_meV_per_atom": 77, "magnetic_order": "none"}, "run_times": {"this_property": ["Our DFT code, r²SCAN single point with Bader charges (7 atoms, 784 k-points): 25 s on 16 vCPUs (AMD EPYC)."]}}